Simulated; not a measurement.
{"formula": "BaPdAuZn", "space_group": "R3m", "property": "Mössbauer parameters", "of": {"nucleus": "197Au"}, "method": {"name": "r²SCAN", "program": "dft", "known_error": "Those of linear gold(I) were 11 to 38% too small, and those of square-planar gold(III) up to 1.9 mm/s off, most of all where the measured one is near zero."}, "notes": ["Spin–orbit coupling is left out, which can move the gradients at and beside Au. In our tests it moved some heavy elements' by next to nothing, and Bi's in Bi₂Se₃ by over half.", "The line was fitted to shifts from −1.47 to +2.45 mm/s, so one outside that range may be further off."], "structure": {"cell": {"a": 4.495, "c": 16.758}, "sites": [["Ba", "3a", 0, 0, 0], ["Pd", "3a", 0, 0, 0.1976], ["Au", "3a", 0, 0, 0.8004], ["Zn", "3a", 0, 0, 0.5081]], "relaxed_in": "r²SCAN", "starting_structure": "a calculated one from the Alexandria database"}, "values": {"sites": {"Au": {"isomer_shift_mm_per_s": null, "quadrupole_splitting_mm_per_s": 2.54, "Vzz_1e21_V_per_m2": 24.0, "asymmetry": 0, "Vzz_axis": "along c"}}}, "ground_state": {"method": "r²SCAN", "program": "dft", "energy_above_hull_meV_per_atom": 70, "magnetic_order": "none"}, "notes_on_the_results": {"notes": ["The parameters are for atoms at rest. Velocities are for the γ ray of 77.3 keV. The splitting has the sign of eQVzz, for the ground level's tabulated quadrupole moment Q of +547 mb (Stone, IAEA, INDC(NDS)-0833, 2021).", "At Au the isomer shift comes out as +5.02 mm/s.", "By Löwdin's projections in the DFT code, Au's d orbitals hold 9.73 electrons, and dxy + dx²−y² − (dxz + dyz)/2 − dz² is −0.01, with z along the axis of Vzz. These counts move charge from anions to cations, so they compare only between sites with like neighbours, and to about 0.03 electron. A positive imbalance makes Vzz more positive, but uneven p orbitals, which aren't counted, often outweigh it.", "The isomer shift is against a source in Pt, from the density at the nucleus by a straight line that is fitted to the measured shifts of 12 sites. It misses those by nearly a fifth of their range, so the shift isn't given as a value."]}, "run_times": {"this_property": ["r²SCAN single point with electric field gradients (4 atoms, 12,800 k-points): 1.8 min on 4 vCPUs (Intel Xeon).", "r²SCAN single point with electric field gradients on a coarser k-mesh as a check (4 atoms, 5,324 k-points): 2.4 min on 4 vCPUs (Intel Xeon).", "r²SCAN single point (4 atoms, 2,560 k-points): 39 s on 4 vCPUs (AMD EPYC).", "Together these used 19 vCPU-minutes."]}}